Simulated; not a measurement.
{"formula": "C10H10Cl2O3", "space_group": "P2_1", "property": "refractive index and optical absorption", "method": {"name": "r²SCAN+rVV10 by independent particles, moved to HSE06's gap, without excitons, local fields, phonons or spin–orbit coupling", "program": "dft", "known_error": "In our tests on three crystals of molecules or rare-gas atoms the refractive index was 6 to 9% too high, partly because their relaxed cells are denser than the measured ones."}, "notes": ["Local fields, which are strong in a molecule or a molecular ion, would lower the index most along its bonds, and can halve the birefringence, though they hardly changed a carbonate's.", "The onsets rest on HSE06's gap, which is too narrow in such crystals, and leave out excitons, which lower a real edge and so take back much of that error, or reverse it. In our two tests, that gap lay 0.3 and 0.4 eV above the measured edge of absorption.", "Coordinates of k are in the reciprocal axes of the conventional cell.", "The remaining notes are on the crystal's structure and ground state.", "In a crystal of molecules, the gap in r²SCAN+rVV10 was typically 35 to 45% narrower than by G₀W₀ in our tests."], "values": {"refractive_index_at_long_wavelengths": 1.74, "electronic_permittivity": 3.03, "refractive_index_at_589_nm": 1.78, "refractive_index_at_589_nm_by_polarisation": {"at 33° from a": 1.59, "at 13° from c": 1.83, "along b": 1.89}, "birefringence_at_long_wavelengths": 0.267, "birefringence_at_589_nm": 0.297, "abbe_number": 29, "onset_of_direct_absorption_at_1_per_μm_eV": 5.03, "onset_above_band_gap_eV": 0.02, "onset_of_direct_absorption_at_10_per_μm_eV": 5.16, "direct_absorption_at_589_nm_per_μm": 0, "efficiency_of_an_ideal_solar_cell_0.5_μm_thick_by_direct_absorption_percent": 0.0}, "structure": {"cell": {"a": 7.701, "b": 8.702, "c": 7.964, "beta": 110.52}, "sites": [["C", "2a", 0.0012, 0, 0.2892], ["C", "2a", 0.0862, 0.5861, 0.5967], ["C", "2a", 0.2007, 0.048, 0.3236], ["C", "2a", 0.2445, 0.0656, 0.1536], ["C", "2a", 0.2472, 0.9426, 0.0412], ["C", "2a", 0.2853, 0.5444, 0.6267], ["C", "2a", 0.2855, 0.2097, 0.0985], ["C", "2a", 0.2902, 0.9599, 0.8868], ["C", "2a", 0.3365, 0.1041, 0.8419], ["C", "2a", 0.334, 0.2297, 0.9478], ["H", "2a", 0.0053, 0.3771, 0.6858], ["H", "2a", 0.086, 0.5183, 0.851], ["H", "2a", 0.221, 0.1602, 0.3886], ["H", "2a", 0.2938, 0.4197, 0.6111], ["H", "2a", 0.2885, 0.8614, 0.8032], ["H", "2a", 0.3168, 0.7226, 0.4849], ["H", "2a", 0.3727, 0.118, 0.7233], ["H", "2a", 0.3696, 0.3433, 0.9156], ["H", "2a", 0.3662, 0.571, 0.7683], ["H", "2a", 0.4431, 0.9906, 0.4901], ["O", "2a", 0.0088, 0.6868, 0.4917], ["O", "2a", 0.3219, 0.9412, 0.4467], ["O", "2a", 0.3593, 0.6162, 0.5091], ["Cl", "2a", 0.1965, 0.7583, 0.0939], ["Cl", "2a", 0.2749, 0.3751, 0.2177]], "relaxed_in": "r²SCAN+rVV10", "starting_structure": "a measured one from the Crystallography Open Database"}, "ground_state": {"method": "r²SCAN+rVV10", "program": "dft", "energy_above_hull_meV_per_atom": 249, "magnetic_order": "none"}, "notes_on_the_results": {"notes": ["Every transition is moved up by 0.87 eV, which makes the least direct gap 5.03 eV, as in HSE06. That is also its band gap, to within 0.02 eV.", "The transition across r²SCAN+rVV10's least direct gap, at the zone-boundary point k = (0.5, 0, −0.5), is weak: its Kane energy 2|p|²/m is 0.64 eV, as a mean over polarisations. The first transition at that point whose mean Kane energy is 1 eV or more lies 0.21 eV higher.", "Some polarisation reaches 1 per μm at 5.03 eV, and at 5.19 eV all of them do, a spread of 0.16 eV. The first polarisation lies along b and the last at 36° from a, 90° apart.", "Up to 12 eV, the mean ε₂, smoothed by 0.1 eV, has peaks of 4.9 at 5.5 eV, 1.1 at 7.5 eV, 1.8 at 8.4 eV and 3.2 at 11.3 eV.", "The remaining notes are on the crystal's structure and ground state.", "Its volume ends 5% smaller than in the measured structure from which it began. The calculation leaves out thermal and zero-point expansion."]}, "run_times": {"this_property": ["HSE06 single point with band energies (50 atoms, 20 k-points, bands at 6 k-points): 40 s on 16 vCPUs (AMD EPYC).", "r²SCAN+rVV10 single point with independent-particle optics (50 atoms, 40 k-points, 203 bands, k·p interpolation between the k-points): 50 s on 16 vCPUs (AMD EPYC).", "r²SCAN+rVV10 single point with independent-particle optics (50 atoms, 40 k-points, 1 k-point for the optics, 76 empty bands): 33 s on 16 vCPUs (Intel Xeon).", "Together these used 33 vCPU-minutes."]}}